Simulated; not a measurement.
{"formula": "RbTlI2", "space_group": "P4/mmm", "property": "orbital make-up of the electronic states", "method": {"name": "r²SCAN+rVV10, with Löwdin's projections of the states", "program": "our DFT code", "known_error": "In our tests on 61 crystals, our DFT code and VASP agreed within 0.05 eV on a centre and 1 point on a share nine times in ten, but another choice of orbitals often changes a share by 10 to 60% of itself, and typically moves a centre by 0.1 eV, or by 0.3 for an early metal's d and 0.7 for a metal's p."}, "notes": ["Our DFT code projects the states on free atoms' orbitals, made orthogonal by Löwdin's method, and our own script averages over energy, so counts and shares are approximate.", "A shell's centre is the mean energy of the middle 80% of its filled states, over all its element's atoms, and its marks are the means around their 10% and 90% points. Its count includes its share of the bonds, so a formally empty shell has one too.", "Energies are from the valence-band top, and states are counted down to −17 eV. A shell may have gaps between its marks, so its centre is a mean and needn't be a level. Weight in a distant band can pull a mark far out, and the centre too.", "The shares of the highest filled and the lowest empty state are means over any states that are degenerate with them. Those within 0.3 eV can differ, since a flatter band nearby can outweigh that state.", "The rest of the states lies in shells that aren't named, such as most elements' outer s, or in no orbital, as between the atoms. Most metals' empty p shells aren't projected on, so their neighbours' counts and shares take in part of that weight.", "These states are calculated without spin–orbit coupling, which would split I 5p, Rb 4p and Tl 6p.", "The remaining notes are on the crystal's structure and ground state.", "Without spin–orbit coupling, the gap in r²SCAN+rVV10 of a halide of Tl or Pb is typically about 10% too narrow.", "With spin–orbit coupling a gap in r²SCAN+rVV10 is usually too narrow, so it needn't be nearer the real one than the gap without."], "values": {"filled_shells": {"Rb 4p": {"electrons_per_atom": 6.0, "centre_eV": -10.02, "lower_mark_eV": -10.2, "upper_mark_eV": -9.9}, "Tl 6s": {"electrons_per_atom": 1.9, "centre_eV": -4.15, "lower_mark_eV": -4.9, "upper_mark_eV": -0.7}, "Tl 6p": {"electrons_per_atom": 0.9, "centre_eV": null, "lower_mark_eV": null, "upper_mark_eV": -0.8}, "I 5p": {"electrons_per_atom": 5.5, "centre_eV": -1.06, "lower_mark_eV": -2.2, "upper_mark_eV": -0.3}}, "shares_within_0.3_eV_of_the_valence_band_top_percent": {"I 5p": 92, "Tl 6s": 6, "Tl 6p": 1, "the rest": 1}, "shares_within_0.3_eV_of_the_conduction_band_bottom_percent": {"Tl 6p": 82, "I 5p": 4, "the rest": 14}, "shares_of_the_highest_filled_state_percent": {"I 5p": 70, "Tl 6s": 30}, "shares_of_the_lowest_empty_state_percent": {"Tl 6p": 84, "the rest": 16}}, "structure": {"cell": {"a": 6.024, "c": 4.278}, "sites": [["Rb", "1a", 0, 0, 0], ["Tl", "1c", 0.5, 0.5, 0], ["I", "2e", 0, 0.5, 0.5]], "relaxed_in": "r²SCAN+rVV10", "starting_structure": "a calculated one from the Alexandria database"}, "ground_state": {"method": "r²SCAN+rVV10", "program": "our DFT code", "energy_above_hull_meV_per_atom": 9, "magnetic_order": "none"}, "notes_on_the_results": {"notes": ["Part of Tl 6p lies far down, among the s bands, which pull its lower mark down to −11.4 eV, and can pull its centre too, which comes out at −3.01 eV, so neither is given as a value.", "The highest energy at which Rb 4p holds most of the states is −9.81 eV, and the next band begins 4.45 eV above that."]}, "run_times": {"this_property": ["Our DFT code, r²SCAN+rVV10 single point with density of states (4 atoms, 96 k-points, 1,053-point k-mesh for the density of states): 22 s on 4 vCPUs (Intel Xeon)."]}}